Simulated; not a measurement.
{"formula": "MnSe2O5", "space_group": "Pbcn", "property": "effective masses", "method": {"name": "r²SCAN+U without spin–orbit coupling or phonons, as the bare bands' conductivity masses, averaged over each edge's carriers at 300 K", "program": "The DFT code and BoltzTraP2 26.3.1", "known_error": "We have no test on magnets, whose masses depend strongly on the functional and the U."}, "notes": ["A carrier's mass is the harmonic mean over directions.", "The distance to the next band is the least at one k-point, among the states within 0.1 eV of the edge.", "The moments are held in their order, which a real crystal may have lost at 300 K. Another order, even of nearly the same energy, can halve or double a heavy mass.", "Values are capped at 50 mₑ. A heavier mass is only rough, and the interpolation's noise can make it far too light.", "These masses can depend strongly on the U, and with the same U two codes differed by a quarter in one of our tests. Real carriers in such a crystal may hop as small polarons, which are left out.", "Coordinates of k are in the reciprocal axes of the conventional cell.", "The remaining notes are on the crystal's structure and ground state.", "In our tests on oxides of divalent Mn or Ni, the gap in r²SCAN with a U was mostly too narrow, by up to 1.8 eV.", "r²SCAN+U can choose the wrong magnetic order, or give one to a crystal that really has none."], "structure": {"cell": {"a": 6.855, "b": 10.656, "c": 6.306}, "sites": [["Mn", "4c", 0, 0.0584, 0.25], ["Se", "8d", 0.1295, 0.3445, 0.0375], ["O", "4c", 0, 0.4288, 0.25], ["O", "8d", 0.1641, 0.0681, 0.546], ["O", "8d", 0.1952, 0.2128, 0.1604]], "relaxed_in": "r²SCAN+U (U = 1.7 eV on Mn)", "starting_structure": "a measured one from the Crystallography Open Database"}, "values": {"electron_mass_mₑ": 1.4, "electron_masses_by_direction_mₑ": {"along c": 0.94, "along b": 1.4, "along a": 2.3}, "electron_density_of_states_mass_mₑ": 1.4, "effective_density_of_conduction_states_at_300_K_per_cm3": 4.3e+19, "conduction_bottom_at": "Γ", "distance_to_the_next_conduction_band_of_its_spin_eV": 0.35, "hole_mass_mₑ": 2.2, "hole_masses_by_direction_mₑ": {"along a": 1.4, "along c": 1.6, "along b": "over 50"}, "hole_density_of_states_mass_mₑ": 6.5, "effective_density_of_valence_states_at_300_K_per_cm3": 4.2e+20, "valence_top_at": "near k = (0.28, 0.5, 0.23)", "distance_to_the_next_valence_band_of_its_spin_eV": 0.11}, "ground_state": {"method": "r²SCAN+U", "program": "dft", "energy_above_hull_meV_per_atom": 0, "magnetic_order": "antiferromagnetic"}, "notes_on_the_results": {"notes": ["The valence band comes within 0.02 eV of its top at the zone-boundary point k = (0.5, 0, 0) too.", "Holes, whose edge lies at a point near k = (0.28, 0.5, 0.23): 1.35 mₑ along a, 1.63 along c and 98 along b, with a harmonic mean of 2.20. Their band comes within 0.02 eV of that edge at the zone-boundary point k = (0.5, 0, 0). Their density-of-states mass, with all bands and valleys, is 6.49 mₑ. At the edge's own wavevector, the next band of its spin lies 0.37 eV lower. Among the states within 0.1 eV of the edge, that vertical distance falls to about 0.11 eV."]}, "run_times": {"this_property": ["r²SCAN+U single point with band energies, 6 runs (32 atoms, 90 k-points, spin-polarised): from 35 s (bands at 1 k-point) to 2.3 min (bands at 285 k-points) on 16 vCPUs (AMD EPYC), summing to 9.8 min.", "BoltzTraP2, band interpolation and Boltzmann transport (32 atoms, 10 bands, 554 irreducible k-points): 9 s on 4 vCPUs (Intel Xeon).", "Together these used 2.6 vCPU-hours."]}}